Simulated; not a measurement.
{"step": "CC(O)CHC(C)O* → CHC(C)O* + CCO*", "covered_by": "O*, 6 in the cell, or 5.6 a nm²", "face": "Rh(211)", "about": "Part of a network of reactions for the thermal atomic layer deposition of Rh on itself. The slab was cut from the crystal at rev-vdW-DF2's lattice (a = 3.811 Å), and is 8.4 Å thick, with its lowest 50% of atoms held. It has (111) terraces three atoms wide, between (100) steps. In rev-vdW-DF2's tests of this slab with Cl, CO and an adatom, a finer k-mesh than the energies' moved an energy of adsorption by up to 0.02 eV (1.3%), a wider cell (where the site was the same) by 0.006 eV (0.4%), and more held layers by 0.03 eV (1.7%), where the percentages are of those energies' mean size. The clean slab has no moment in rev-vdW-DF2, but r²SCAN+rVV10 has a magnetic state that is 2 meV an atom lower, which isn't used.", "method": "Plane-wave PAW DFT in our DFT code. rev-vdW-DF2 made the structures and vibrations, from starts that learned potentials proposed, and r²SCAN+rVV10, optB88-vdW and RPBE are single points on those structures. optB88-vdW is close kin to rev-vdW-DF2, so their agreement shows little. RPBE has no dispersion, so it binds large fragments too weakly, to the slab and to each other. A star marks what is adsorbed. Energies are electronic, with no zero-point energy unless they say so. PET-MAD ran with D3 dispersion. The slab is Rh72, with its lowest 36 atoms held, in a cell of 1.07 nm² by 25 Å, with a dipole correction. Its k-mesh is 2×2 shifted for structures and 3×3 for energies, which are extrapolated from a Gaussian smearing of 0.2 eV. Each energy had a search for lower electronic states. rev-vdW-DF2's also tested for a magnet, and the other methods have spin only where it found one. In a bond or a structure the slab's atoms are marked (s) and the layer's (l), and z is from the slab's highest atom under the layer alone. Atoms count as bonded within 1.22 times the sum of their covalent radii plus 0.1 Å, and hollows of different stacking aren't told apart. Wavenumbers are with the slab held still, so by the reduced mass the stretch of a bond to one of its atoms is too low, by up to about half where that atom is much the lighter. The layer is held still too, so the stretch of a heavy atom's bond to one of its light atoms can be several times too low. The layer's copies are spectators, and whatever the equation names is added to them. Every structure has that same count, which stay whole on the slab but are arranged anew, and its energy is taken against the layer alone, as its own search arranged it, which needn't be the lowest way. What is added can squeeze the spectators into the rest of a small cell, which can cost more than on a wide face at this coverage. Only a metal atom that is added, bare or in a complex, may bond to spectators, and not if one of its ligands is their like. Any other bond to one counts as another species, and so as another step. Whether such a layer would form, or last at a process's temperature, isn't tested here. Each reactant and product is at its lowest found, in a cell of its own with the whole layer.", "the_layer_alone_in_rev-vdW-DF2": {"copies_by_their_bonds": {"O to 3 Rh": 6}}, "search": "The learned potential PET-MAD began 18 scans and 40 guesses with the bonds half made, tried tops in 64 further arrangements of the spectators, and refined the lowest. DFT tried 3 of its lowest paths, and a lower one may exist. Moves between sites, of the spectators too, are taken to be faster than the step.", "known_errors": ["Against 15 barriers of small molecules on Ru, Rh, Ir and NiAl, derived from measurements (three are those of functionals that match molecular beams, one of them RPBE), the mean absolute error was 0.41 eV (46% of the mean size) in rev-vdW-DF2, 0.50 (55%) in r²SCAN+rVV10, 0.35 (39%) in optB88-vdW and 0.16 (18%) in RPBE. On average rev-vdW-DF2 put the 7 from the gas 0.56 eV (77%) too low, the 5 splittings on the surface 0.29 eV (31%) too low and the 3 recombinations 0.28 eV (22%) too high. In rev-vdW-DF2, 29 differences between them of over 0.2 eV (0.87 on average) were 58% off, and 86% had the right sign. So rev-vdW-DF2 missed our pass mark (0.2 eV and 25%, with differences under 50% off and 85% right in sign). RPBE met it. Trends between faces are barely tested. No measured case had a halogen, a precursor or a large ligand, or was on Mo or a silicide.", "That check is of clean faces. Among spectators only two values were checked, water's binding among O on Ru and CO's barrier to burning among O on Rh (with 0.44 of a layer, against the measured 0.5), and the mean absolute error was 0.18 eV (20% of the mean size) in rev-vdW-DF2, 0.33 (37%) in r²SCAN+rVV10, 0.18 (21%) in optB88-vdW and 0.27 (30%) in RPBE. These are too few for a pass.", "A lower arrangement may exist. A fragment that is no step's reactant has seldom had such a start.", "Of 161 random states and tops on covered faces, a search twice as long from another seed found one lower by over 0.1 eV for 29 (18%), by 1.12 eV at most, and only a higher one for 25. It found one for 1 of the 2 that had none.", "In 14 random cases with no spin in the narrower cells, VASP's r²SCAN+rVV10 gave the saddles' heights over their two ends within 0.008 eV of this program's on average (1.0% of their mean size), and 0.04 eV at worst."], "outcome": "The top is a saddle that was converged on DFT's forces, with a negative curvature along its mode. DFT relaxations from its two sides gave the structures before and after it. Those could stop at 0.05 eV/Å, so either may be a shelf and no true minimum.", "top_above_the_reactants_eV": {"covered": {"rev-vdW-DF2": 0.94, "r²SCAN+rVV10": 1.11, "optB88-vdW": 0.87, "RPBE": 0.79, "range": "0.32 eV, 35% of their mean size (0.24 eV without RPBE)"}, "clean": {"rev-vdW-DF2": 1.38, "r²SCAN+rVV10": 1.6, "optB88-vdW": 1.29, "RPBE": 1.0}}, "top_above_the_products_eV": {"covered": {"rev-vdW-DF2": 1.13, "r²SCAN+rVV10": 1.18, "optB88-vdW": 1.09, "RPBE": 1.18, "range": "0.09 eV, 8% of their mean size (0.09 eV without RPBE)"}, "clean": {"rev-vdW-DF2": 1.23, "r²SCAN+rVV10": 1.4, "optB88-vdW": 1.18, "RPBE": 1.28}}, "reaction_energy_eV": {"covered": {"rev-vdW-DF2": -0.19, "r²SCAN+rVV10": -0.07, "optB88-vdW": -0.22, "RPBE": -0.38, "range": "0.31 eV, 144% of their mean size (0.15 eV without RPBE)", "signs": "agree"}, "clean": {"rev-vdW-DF2": 0.15, "r²SCAN+rVV10": 0.2, "optB88-vdW": 0.11, "RPBE": -0.28}}, "rise_of_the_top_from_the_clean_face_eV": {"rev-vdW-DF2": 1.09, "r²SCAN+rVV10": 1.2, "optB88-vdW": 1.11, "RPBE": 1.19, "range": "0.11 eV, 10% of their mean size (0.11 eV without RPBE)", "signs": "agree"}, "rates": {"about": "By transition-state theory, at kT/h over the highest in free energy of the top and the two sides, with no tunnelling, diffusion or count of equivalent paths. Where two fragments meet, a constant is per site, and is to be multiplied by both coverages. The adsorbate's atoms vibrate harmonically on a rigid slab, with imaginary modes and those under 50 cm⁻¹ raised to that, which understates the entropy of what is loosely bound. They leave out the layer's own vibrations and the entropy of its arrangements.", "°C": [200, 300, 400], "forward": {"rev-vdW-DF2_zero_point_change_to_the_top_eV": -0.07, "rev-vdW-DF2_prefactor_over_the_top_at_300_°C_per_s": "1.8e+13", "log10_rate_constant_per_s": {"rev-vdW-DF2": [3.9, 5.6, 6.8], "r²SCAN+rVV10": [2.1, 4.1, 5.5], "optB88-vdW": [4.7, 6.3, 7.4], "RPBE": [5.5, 6.9, 7.9], "range": [3.4, 2.8, 2.4], "range_without_RPBE": [2.6, 2.2, 1.9]}}, "backward": {"rev-vdW-DF2_zero_point_change_to_the_top_eV": -0.01, "rev-vdW-DF2_prefactor_over_the_top_at_300_°C_per_s": "2.8e+12", "log10_rate_constant_per_s": {"rev-vdW-DF2": [0.5, 2.6, 4.0], "r²SCAN+rVV10": [-0.1, 2.1, 3.7], "optB88-vdW": [0.9, 3.0, 4.4], "RPBE": [0.0, 2.2, 3.7], "range": [1.0, 0.9, 0.7], "range_without_RPBE": [1.0, 0.9, 0.7]}}}, "in_rev-vdW-DF2": {"apart": {"CC(O)CHC(C)O*": "C to 4 Rh; C to 1 Rh; C to 2 Rh; C to 3 Rh; O to 1 Rh", "CHC(C)O*": "C to 3 Rh; C to 2 Rh", "CCO*": "C to 4 Rh; C to 1 Rh"}, "along_the_path": {"before": {"eV_against_the_top_on_the_structures_mesh": -0.31, "parting_C2–C4_Å": 1.51, "bonded": "C to 3 Rh (×2); C to 1 Rh"}, "top": {"eV_against_the_top_on_the_structures_mesh": 0.0, "parting_C2–C4_Å": 1.94, "bonded": "C to 3 Rh (×2); C to 1 Rh; C to 2 Rh"}, "after": {"eV_against_the_top_on_the_structures_mesh": -0.27, "parting_C2–C4_Å": 2.57, "bonded": "C to 3 Rh (×2); C to 1 Rh; C to 2 Rh"}}, "at_the_top": {"bonds_to_the_slab_Å": {"C1–Rh(s)": [1.96, 1.97, 2.03], "C2–Rh(s)": [2.26], "C4–Rh(s)": [2.08, 2.16], "C7–Rh(s)": [1.95, 1.97, 2.01]}, "own_bonds_Å": {"C1–C2": 1.47, "C2–O3": 1.2, "C4–H5": 1.1, "C4–C6": 1.53, "C6–C7": 1.5, "C6–O8": 1.22}, "bader_charge_e": -0.89, "bader_charges_e": {"C1": -0.29, "C2": 0.94, "O3": -1.03, "C4": -0.27, "H5": 0.1, "C6": 0.99, "C7": -0.31, "O8": -1.03}, "work_function_eV": {"the_layer_alone": 5.67, "with_it": 6.2}, "wavenumbers_cm-1": "269i 78 119 174 205 280 301 370 410 459 477 544 602 625 640 669 833 931 986 1026 1130 1610 1694 2980", "to_the_nearest_spectators_Å": ["C1–O(l) 3.03", "C2–O(l) 3.31", "C4–O(l) 3.42"], "structure_Å": "C1 0.00 0.00 0.04; C2 -0.59 -0.67 1.21; O3 -0.14 -0.96 2.28; C4 -2.51 -0.40 1.27; H5 -2.72 -0.79 2.28; C6 -2.52 1.13 1.32; C7 -2.22 1.84 0.05; O8 -2.81 1.70 2.36; Rh(s) -0.69 -0.62 -1.69; Rh(s) -0.34 1.88 -0.66; Rh(s) 1.76 0.19 -0.82; Rh(s) -1.91 -2.09 0.06; Rh(s) -4.09 -0.66 -0.06; Rh(s) -2.83 1.08 -1.65; Rh(s) -2.43 3.62 -0.79; O(l) 0.63 2.84 0.88; O(l) -1.46 -3.85 0.88; O(l) -5.88 -0.78 0.85"}}, "run_times": ["a search for a fragment's layers with the learned potential PET-MAD (97 atoms): 5,657 s on 16 vCPUs (AMD EPYC).", "anneals by molecular dynamics, and relaxations with a learned potential, and not DFT (78 atoms): 107 s on one shared H100.", "relaxations with a learned potential, and not DFT (78 atoms): 2 s on one shared H100.", "rev-vdW-DF2 relaxation of a slab in our DFT code, 5 runs (78 atoms): 67 to 138 s each on 16 vCPUs (AMD EPYC, Intel Xeon).", "rev-vdW-DF2 single point on a slab in our DFT code, with a search for lower electronic states, 3 runs (78 to 86 atoms): 56 to 1,143 s each on 16 vCPUs (AMD EPYC, Intel Xeon).", "a search for a fragment's poses with the learned potential PET-MAD (80 atoms): 819 s on 16 vCPUs (AMD EPYC).", "a search for a step's saddles with the learned potential PET-MAD, 2 runs (80 to 86 atoms): 1,063 to 1,086 s each on 16 vCPUs (AMD EPYC, Intel Xeon).", "a search for a fragment's poses among spectators with the learned potential PET-MAD (86 atoms): 357 s on 16 vCPUs (AMD EPYC).", "rev-vdW-DF2 search for a saddle and its ends in our DFT code, with the learned potential PET-MAD choosing the steps (86 atoms): 1,101 s on 16 vCPUs (AMD EPYC).", "r²SCAN+rVV10 single point on a slab in our DFT code, with a search for lower electronic states, 2 runs (78 to 86 atoms): 267 to 416 s each on 16 vCPUs (AMD EPYC, Intel Xeon).", "optB88-vdW single point on a slab in our DFT code, with a search for lower electronic states, 2 runs (78 to 86 atoms): 75 to 210 s each on 16 vCPUs (AMD EPYC, Intel Xeon).", "RPBE single point on a slab in our DFT code, with a search for lower electronic states, 2 runs (78 to 86 atoms): 45 to 69 s each on 16 vCPUs (AMD EPYC).", "rev-vdW-DF2 force constants of an adsorbate by finite differences in our DFT code, 2 runs (86 atoms): 460 to 1,677 s each on 16 vCPUs (AMD EPYC, Intel Xeon)."]}